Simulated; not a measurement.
{"formula": "KNd(SO4)2·H2O", "space_group": "P2_1/c", "property": "point defect", "of": {"defect": "N on O's site", "site": ["O", "4e", 0.3027, 0.5412, 0.5278]}, "method": {"name": "r²SCAN supercell at one k-point, searched from several starting structures in PBEsol, corrected for its size, and set against HSE06's band edges", "program": "VASP 6.6.1, with our DFT code for the band edges and the permittivity, and pydefect 0.10.1 for the correction", "known_error": "Twenty-four acceptors' levels were 0.26 eV from measured ones on average, and mostly too deep; formation energies were 0.5 eV off for Schottky and Frenkel pairs, nearly all in halides, and a like calculation of neutral oxygen vacancies was 0.8 eV off."}, "notes": ["Aligned by the mean electrostatic potential, HSE06's valence-band top lies 0.83 eV below r²SCAN's, and its conduction-band bottom 0.33 eV above r²SCAN's, whose gap is 6.37 eV with the supercell's settings. The 4f electrons of Nd are held in the core, so any band edge, level or trapping that they would bring is left out. Unless it is said below, a deep level stays put while those edges move, so its depth changes by that edge's shift.", "The remaining notes are on the crystal's structure and ground state.", "Nd is calculated as trivalent, with its 4f electrons held in the core, so their moment and levels are left out. Its PAW file is pslibrary's, regenerated with an added f projector that was set by agreement with VASP.", "The gap in r²SCAN is usually too narrow, but the 4f levels that are left out, above all Pr's and Tb's, can really lie inside a wide gap, and make the real one narrower still."], "caution": "Some of these results are doubtful; see the notes after them.", "values": {"host_band_gap_eV": 7.53, "stable_charges": [1, 0, -1], "transition_levels": [{"charges": "+1/0", "above_valence_band_eV": 2.18, "below_conduction_band_eV": 5.35}, {"charges": "0/-1", "above_valence_band_eV": 3.52, "below_conduction_band_eV": 4.01}], "formation_energy_with_fermi_level_at_valence_band_top_eV": {"+1": 1.2, "0": 3.38, "-1": 6.9}, "formation_energy_with_fermi_level_in_mid_gap_eV": 3.13, "growth_for_these_energies": {"favours_the_defect": "most", "chemical_potentials_from_elements_at_0_K_eV": {"N": -1.03, "O": -1.72}, "in_equilibrium_with": ["H₂ gas at 1000 K and 1 bar", "N₂ gas at 1000 K and 1 bar", "solid H₂O from the Materials Project"]}, "unpaired_electrons": {"+1": 0, "0": 1, "-1": 0}, "capture_of_a_carrier": {"charge_before": 0, "captures": "electron", "zero_phonon_line_eV": 4.01, "relaxation_energy_eV": 1.59, "mean_phonon_energy_meV": 67, "huang_rhys_factor": 23.8, "classical_barrier_to_nonradiative_capture_eV": 0.92, "emission_peak_if_radiative_eV": 2.42, "emission_width_at_300_K_eV": 0.83}}, "structure": {"cell": {"a": 10.061, "b": 8.497, "c": 10.285, "beta": 118.18}, "sites": [["K", "4e", 0.2149, 0.1845, 0.1907], ["Nd", "4e", 0.2653, 0.6602, 0.0363], ["H", "4e", 0.2734, 0.5147, 0.4254], ["H", "4e", 0.4015, 0.4937, 0.5868], ["S", "4e", 0.0467, 0.6313, 0.1771], ["S", "4e", 0.4822, 0.687, 0.8923], ["O", "4e", 0.0483, 0.746, 0.0688], ["O", "4e", 0.0668, 0.7112, 0.3122], ["O", "4e", 0.0994, 0.049, 0.3868], ["O", "4e", 0.1743, 0.5211, 0.2113], ["O", "4e", 0.3027, 0.5412, 0.5278], ["O", "4e", 0.3329, 0.6082, 0.8333], ["O", "4e", 0.4036, 0.0831, 0.6128], ["O", "4e", 0.4671, 0.6742, 0.2983], ["O", "4e", 0.4755, 0.2634, 0.9555]], "relaxed_in": "r²SCAN", "starting_structure": "a calculated one from the Materials Project"}, "ground_state": {"method": "r²SCAN", "program": "our DFT code", "energy_above_hull_meV_per_atom": 2, "magnetic_order_without_4f_moments": "none"}, "notes_on_the_results": {"notes": ["Charges from +1 to −1 were calculated, in a supercell of 120 atoms whose images lie 10.5 Å apart. There, at one mean-value k-point, away from Γ, VASP relaxed twelve defect structures with PBEsol, and then, with r²SCAN, the best at each charge that the defect held. A relaxation stops, often at its first step in the second functional, once it is predicted to gain under 4 meV more in the first or 8 meV in the second, and that gain is counted. One that runs out of steps may have up to 50 meV left. The size correction (after Kumagai and Oba) uses a static permittivity of 6.6 to 8.0 by axis. Of three sites it is on the one that is lowest at a charge of −1, by 0.08 and 0.29 eV in PBEsol. Its other charges were started only there, and on another site its levels may differ. Of the nine sites that O has, only three were calculated.", "At a charge of −1, it has 2 H at 1.02 Å, where O had 2 H at 0.98 Å. At a charge of 0, with one unpaired electron and 86% of the atoms' spin on one N, it has 2 H at 1.03 Å, where O had 2 H at 0.98 Å, and lies 0.4 Å off the site. At a charge of +1, it has 2 H at 1.03 Å, where O had 2 H at 0.98 Å, and lies 1.3 Å off the site, and one H atom has moved 1.0 Å off its site.", "These energies put the crystal 2 meV per atom above its competing phases of other formulas, which is within the functional's error, so it is taken as level with them, which narrows the chemical potentials' range or fixes them.", "At a charge of 0 the defect can capture an electron from the conduction-band bottom, which frees 4.01 eV. The atoms then move, by 4.2 amu^½ Å in mass-weighted distance, and give 1.59 eV to phonons, so the emission peaks at 2.42 eV. Of that relaxation, 0.43 eV is the correction for the cell's size, mostly for the ions' polarisation beyond it. The motion and its forces are only those within the cell. By the forces that set off that motion, the phonons' mean energy is 67 meV, and so the Huang–Rhys factor is 24. That makes the band 0.77 eV wide at half its height in the cold, and 0.83 eV at 300 K. The two states' parabolas cross 0.92 eV up, which is the classical barrier to capture without light. Any error in HSE06's gap passes into these energies. Stiff modes rule the phonons' mean energy, so the Huang–Rhys factor is a lower bound. The electron is taken from its band's edge, though by this method it first traps itself in this crystal, by 0.92 eV, which would lower the zero-phonon line by as much. In our tests in GaN, this method's emission peaks were 0.15 to 0.9 eV too low.", "H₂, N₂ and O₂ are taken as no richer than at 1000 K and 1 bar, and all else is at 0 K. With the Fermi level less than 0.63 eV below the conduction-band bottom its energy is below zero, so it would form until it had pushed the Fermi level back.", "Only the nearest neighbours are listed, so longer bonds may be left out. HSE06 often makes so wide a gap too narrow, by a few tenths of an eV or, in the widest, by over 2 eV, so levels may lie further from one edge or both than is given, and one just inside the true gap may be missed. The edges' error also passes into the formation energies of charged states, and of those with a shallow or localised carrier."]}, "run_times": {"this_property": ["Our DFT code, r²SCAN single point (60 atoms, 16 k-points): 17 s on 16 vCPUs (Intel Xeon).", "Our DFT code, HSE06 single point (60 atoms, 8 k-points): 2.2 min on 32 vCPUs (AMD EPYC).", "Our DFT code, r²SCAN single point with band energies (60 atoms, 36 k-points, bands at 4 k-points): 14 s on 16 vCPUs (AMD EPYC).", "Our DFT code, r²SCAN DFPT Γ-point phonons, permittivity and Born charges with their ground state (60 atoms, 16 k-points): 63 min on 16 vCPUs (AMD EPYC).", "pydefect, finite-size charge corrections, 14 runs: 2 to 4 s each on 4 vCPUs, summing to 33 s.", "Its runs, timed or not, include those on the perfect crystal, and any on an element, but not those behind its hull of competing phases."]}}